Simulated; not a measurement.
{"formula": "Ni3Cr2V(PO4)6", "space_group": "R3", "property": "relaxed structure and formation energy", "method": {"name": "r²SCAN+U (U = 2.4 eV on Ni, 1 eV on Cr and 1 eV on V)", "program": "dft", "known_error": "On oxides and halides with a U in our tests, it missed measured formation enthalpies by 0.03 eV per atom and volumes by 1% on average. Its competing phases and elements may have used any of our builds. Put on one zero, their energies agreed within 0.13 meV per atom in nine of ten, but about one magnetic run in fifty ended in another state."}, "notes": ["A learned potential took the relaxation's first steps, and DFT finished it. No distortion of lower symmetry was looked for, except any that an order of spins or orbitals brings, so the crystal may be unstable against one.", "The hull is built from a list of measured and predicted phases of these elements, in the same method. Most of those were relaxed by a learned potential and then loosely by DFT, which in a few left the potential's cell as it was.", "The energies of the metals with a U, and of O₂, F₂ and Cl₂, each have a shift that is fitted to measured formation enthalpies.", "The states at the Fermi level are averaged over about 0.1 eV.", "A label such as Ni1 counts that element's sites, in the structure's order.", "The formation energy is relative to Ni's fitted energy, Cr's fitted energy, V's fitted energy, black P (measured enthalpies usually start from red P or else from white P, which lies higher) and O₂'s fitted energy.", "r²SCAN+U can choose the wrong magnetic order, or give one to a crystal that really has none."], "caution": "Some of these results are doubtful; see the notes after them.", "values": {"formation_energy_eV_per_atom": -2.138, "energy_above_hull_meV_per_atom": 114, "band_gap_eV": 0.0, "states_at_fermi_level_per_eV_per_atom": 0.24, "unenhanced_sommerfeld_coefficient_mJ_per_K2_per_mol_of_atoms": 0.55, "density_g_per_cm3": 3.6, "volume_Å3_per_atom": 11.53, "magnetic_order": "ferrimagnetic", "kind_of_order_is_decided_in_this_method": false, "net_moment_μB_per_formula_unit": 3.0, "dimensions_of_bonding": 3, "is_polar": true, "nearest_neighbours_Å": {"P–O": 1.48, "V–O": 1.76, "Ni–O": 1.93, "Cr–O": 2.01}, "neighbours": {"Ni1 and Ni3": "6 O at 1.93 to 2.07 Å [NiO₆ octahedron, angles 76 to 101°]", "Ni2": "6 O (3 at 1.96 and 3 at 2.14 Å) [NiO₆ octahedron, angles 75 to 102°]", "Cr1": "6 O (3 at 2.01 and 3 at 2.02 Å) [CrO₆ octahedron, angles 80 to 100°]", "Cr2": "6 O at 2.04 Å [CrO₆ octahedron, angles 73 to 106°]", "V": "6 O (3 at 1.76 and 3 at 2.01 Å) [VO₆ octahedron, uneven bonds, angles 74 to 99°]", "P1 and P2": "4 O at 1.48 to 1.60 Å", "O1, O5 and O6": "1 P at 1.48 to 1.50 Å and 1 Ni at 1.93 to 1.96 Å (P–O–Ni 147 to 150°)", "O2": "1 P at 1.60 Å, 1 V at 2.01 Å and 1 Cr at 2.04 Å", "O3": "1 P at 1.60 Å and 1 V at 1.76 Å (P–O–V 156°)", "O4, O7 and O8": "1 P at 1.54 to 1.56 Å, 1 Cr at 2.01 to 2.04 Å and 1 Ni at 2.05 to 2.14 Å"}, "shortest_distances_of_other_pairs_Å": {"Ni–Cr": 2.75, "Cr–V": 2.92}, "lowest_mixture_of_other_formulas": [{"formula": "Ni2P2O7", "space_group": "P2_1/c", "share_of_atoms": 0.458, "formation_energy_eV_per_atom": -2.1, "structure_is_from": "the Materials Project"}, {"formula": "CrPO4", "space_group": "Imma", "share_of_atoms": 0.333, "formation_energy_eV_per_atom": -2.47, "structure_is_from": "the Materials Project"}, {"formula": "VO(PO4)", "space_group": "P4/n", "share_of_atoms": 0.194, "formation_energy_eV_per_atom": -2.397, "structure_is_from": "the Materials Project"}, {"formula": "O2", "share_of_atoms": 0.014}], "energy_above_that_mixture_meV_per_atom": 114}, "structure": {"cell": {"a": 8.517, "c": 19.822}, "sites": [["Ni", "3a", 0, 0, 0], ["Ni", "3a", 0, 0, 0.2152], ["Ni", "3a", 0, 0, 0.4987], ["Cr", "3a", 0, 0, 0.3598], ["Cr", "3a", 0, 0, 0.8559], ["V", "3a", 0, 0, 0.7087], ["P", "9b", -0.0029, 0.7013, 0.1069], ["P", "9b", 0.0346, 0.366, 0.2708], ["O", "9b", -0.0082, 0.7892, 0.1714], ["O", "9b", -0.0004, 0.8352, 0.7812], ["O", "9b", 0.0188, 0.1902, 0.6661], ["O", "9b", 0.0134, 0.1829, 0.292], ["O", "9b", 0.1433, 0.6892, 0.7108], ["O", "9b", 0.1477, 0.4528, 0.2104], ["O", "9b", 0.1639, 0.6762, 0.0944], ["O", "9b", 0.1661, 0.4868, 0.5934]], "relaxed_in": "r²SCAN+U (U = 2.4 eV on Ni, 1 eV on Cr and 1 eV on V)", "before_relaxation": {"source": "a calculated one from the Materials Project", "space_group": "R3", "cell": {"a": 8.617, "c": 20.175}, "sites": [["Ni", "3a", 0, 0, 0], ["Ni", "3a", 0, 0, 0.2132], ["Ni", "3a", 0, 0, 0.4979], ["Cr", "3a", 0, 0, 0.3577], ["Cr", "3a", 0, 0, 0.8564], ["V", "3a", 0, 0, 0.7093], ["P", "9b", 0.0004, 0.7031, 0.1055], ["P", "9b", 0.0346, 0.367, 0.2703], ["O", "9b", 0.0008, 0.794, 0.1691], ["O", "9b", 0.0066, 0.8375, 0.7805], ["O", "9b", 0.0164, 0.1909, 0.6657], ["O", "9b", 0.0178, 0.1853, 0.2888], ["O", "9b", 0.1374, 0.6817, 0.7092], ["O", "9b", 0.1404, 0.4583, 0.2096], ["O", "9b", 0.1617, 0.6713, 0.0938], ["O", "9b", 0.1651, 0.4883, 0.5946]]}}, "notes_on_the_results": {"notes": ["Through its 6 O, each Ni shares a face with 1 Cr, and corners with 6 P. Through its 6 O, Cr1 shares faces with 2 Ni, and corners with 6 P. Through its 6 O, Cr2 shares faces with 1 Ni and 1 V, and corners with 6 P. Through its 6 O, V shares a face with 1 Cr, and corners with 6 P. Through its 4 O, each P shares corners with 3 Ni, 2 Cr and 1 V.", "No other structure of this formula was found to lie lower.", "The magnetic order is undecided, since the lowest states are too close to rank with confidence.", "Occupations of the d shells' natural orbitals, out of 1 for each spin, with U = 1 eV on Cr and 2.4 eV on Ni and 1 eV on V: Ni1, majority 1.00 × 3, 0.99 × 2 and minority 1.00, 0.94 × 2, 0.14 × 2; Ni2, majority 1.00 × 3, 0.99 × 2 and minority 1.00, 0.97 × 2, 0.12 × 2; Ni3, majority 1.00 × 3, 0.95 × 2 and minority 1.00 × 2, 0.99, 0.14 × 2; Cr1, majority 0.98, 0.96 × 2, 0.27 × 2 and minority 0.21 × 2, 0.08 × 3. Other sites are left out.", "The electrons with a U may settle in several states, and this is the lowest that a search found in this cell.", "Its Fermi level lies less than 0.1 eV below a gap of about 1.2 eV, with 1 hole between them for every 36 atoms.", "The crystal comes out as a metal with its U, which suits insulators: a U favours moments, and an order of charges or orbitals that would open a gap can be missed."]}, "run_times": {"relaxation_and_ground_state": ["The learned potential PET-OMat, first guess at the structure, which DFT may not use (36 atoms): 12 s on 4 vCPUs (AMD EPYC).", "r²SCAN+U single point, 24 runs (spin-polarised): from 13 s (36 atoms, 3×3×3 k-mesh) to 78 s (72 atoms, 108 k-points) on 16 vCPUs, summing to 12 min.", "r²SCAN+U single point, 2 runs (36 atoms, 16 k-points, spin-polarised, light settings): 22 to 25 s each on 4 vCPUs (Intel Xeon).", "r²SCAN+U search for the lowest filling of the orbitals, 2 runs (36 atoms, 9 k-points, spin-polarised, light settings): 47 s to 4.0 min each on 4 vCPUs.", "r²SCAN+U relaxation, 5 runs (spin-polarised): from 49 s (36 atoms, 98 k-points, 7 steps) to 3.1 min (72 atoms, 49 k-points, 8 steps) on 16 vCPUs, summing to 8.2 min.", "r²SCAN+U single point (36 atoms, 4×4×4 k-mesh, light settings): 54 s on 16 vCPUs (AMD EPYC).", "r²SCAN+U single point with band energies, 2 runs (36 atoms, 6×6×6 k-mesh, spin-polarised): 87 s (bands at 25 k-points) and 93 s (bands at 90 k-points) on 16 vCPUs (AMD EPYC).", "Together these used 6.9 vCPU-hours."]}}